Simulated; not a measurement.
{"formula": "ZrPd", "space_group": "Cmcm", "property": "phonon-limited electrical resistivity", "method": {"name": "An attempt at harmonic phonons and their coupling to the electrons by linear response in r²SCAN, without spin–orbit coupling", "program": "dft", "known_error": "In our tests, several metals that have been made had an imaginary phonon in PBEsol, and of the 48 that didn't, three had one in r²SCAN."}, "values": {"resistivity_300K_microohm_cm": null}, "structure": {"cell": {"a": 3.369, "b": 10.413, "c": 4.338}, "sites": [["Zr", "4c", 0, 0.1408, 0.25], ["Pd", "4c", 0, 0.4109, 0.25]], "relaxed_in": "r²SCAN", "starting_structure": "a calculated one from the Materials Project"}, "ground_state": {"method": "r²SCAN", "program": "dft", "energy_above_hull_meV_per_atom": 0, "magnetic_order": "none"}, "notes_on_the_results": {"notes": ["No value is given. In r²SCAN it has an imaginary harmonic phonon, of 2.5i meV at q = (0.5, 0.5, 0.5) in the reciprocal axes of the cell that is given. The crystal may distort, or be held by its atoms' own motion, or the functional may be wrong. A mode this small can also come from too few k-points. Over the two modes of that frequency, Pd has 59% of the atoms' mean square displacement and Zr 41%. That displacement is 59% along a and 40% along c. Of the mean square motion between Pd and its nearest neighbours (Zr and Pd), 4% is along the bonds and the rest across them. The interpolated phonons have a larger imaginary one, of 3.3i meV at q = (0.46, 0, 0.46) in the reciprocal axes of the cell that is given, which may be a real instability or the interpolation's fault. There were 2 runs, in which the phonons' mesh, the k-points and the Fermi surface's mesh stood for supercells of the following widths. At 13, 39 and 104 Å, some phonons came out imaginary between the calculated wavevectors. At 15, 29 and 116 Å, a calculated phonon was imaginary, at 2.5i meV."]}, "run_times": {"this_property": ["r²SCAN single point (4 atoms, 144 k-points): 3 s on 4 vCPUs (AMD EPYC 9R45).", "r²SCAN relaxation (4 atoms, 480 k-points, 3 steps): 8 s on 4 vCPUs (Intel Xeon 6975P-C).", "r²SCAN relaxation (4 atoms, 3,000 k-points, 3 steps): 7 s on 16 vCPUs (AMD EPYC).", "r²SCAN DFPT electron–phonon coupling with its ground state, Boltzmann resistivity and Eliashberg equations, stopped early after an imaginary phonon, 2 runs (4 atoms, 36-point q-mesh): 9.8 min (288 k-points) and 40 min (972 k-points) on 60 vCPUs (AMD EPYC).", "Together these used 50 vCPU-hours."]}}